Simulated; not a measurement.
{"formula": "K2MoH7", "space_group": "C2/c", "property": "magnetic ground state among collinear orders", "method": {"name": "r²SCAN", "program": "dft", "known_error": "On insulators without a U in our tests, it told rightly whether a magnet has a net moment or is an antiferromagnet in 124 of 135, missed measured ordered moments by 0.4 μB on average, and gave an order to 9 of 22 that really have none. Its competing phases and elements may have used any of our builds. Put on one zero, their energies agreed within 0.13 meV per atom in nine of ten, but about one magnetic run in fifty ended in another state."}, "notes": ["The moments are spins alone, and a site's is that within a sphere whose radius is about 0.4 of its atom's shortest bond."], "caution": "Some of these results are doubtful; see the notes after them.", "structure": {"cell": {"a": 12.434, "b": 6.228, "c": 6.661, "beta": 121.55}, "sites": [["K", "8f", 0.1699, 0.022, 0.1459], ["Mo", "4e", 0, 0.4844, 0.25], ["H", "4e", 0, 0.2005, 0.25], ["H", "8f", 0.0614, 0.4004, 0.0513], ["H", "8f", 0.1027, 0.2967, 0.8012], ["H", "8f", 0.1537, 0.3807, 0.4282]], "relaxed_in": "r²SCAN", "starting_structure": "a calculated one from the Alexandria database"}, "values": {"magnetic_order": "ferromagnetic", "kind_of_order_is_decided_in_this_method": false, "net_moment_μB_per_formula_unit": 1.0, "magnetisation_T": 0.11, "site_moments_μB": {"Mo": 0.46}, "list_of_orders": [{"order": "parallel spins", "energy_meV_per_magnetic_atom": 0}, {"order": "spins opposed in none of the Mo–Mo pairs at 3.34 Å, half at 6.05 Å and all at 6.23 Å", "energy_meV_per_magnetic_atom": 0.1}, {"order": "spins opposed in none of the Mo–Mo pairs at 3.34 Å, all at 6.05 Å and none at 6.23 Å", "energy_meV_per_magnetic_atom": 0.2}, {"order": "spins opposed in half of the Mo–Mo pairs at 3.34 Å, none at 6.05 Å and none at 6.23 Å (0.2 μB on Mo)", "energy_meV_per_magnetic_atom": 116}]}, "ground_state": {"method": "r²SCAN", "program": "dft", "energy_above_hull_meV_per_atom": 4}, "notes_on_the_results": {"notes": ["By their coarse meshes of k-points, the list's energies can be several meV off.", "The magnetic order is undecided, since the lowest states are too close to rank with confidence. One of them has opposed spins and no net moment, and the values are for another.", "This is the lowest state found from 12 collinear starts. The list's distances and energies, per Mo, are from rougher runs with fewer k-points, on the structure relaxed from parallel spins. With the full k-points, and relaxed only where that promised a gain, the best other state lies 0.1 meV per Mo higher. The list leaves out further states, from +129 up. In the list, the state at +116 is a metal.", "Without a U, the gap in r²SCAN of a compound with moments on an open d shell can be several times too narrow."]}}